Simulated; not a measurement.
{"formula": "Sc2Pt2Ga3Al", "space_group": "Cm", "property": "optical response and colour of a metal", "method": {"name": "r²SCAN", "program": "dft", "known_error": "In our tests on 21 metals, its reflectance near 633 nm missed the measured one by 4 percentage points in the median, but by 19 to 28 in copper, TiN and AuAl₂, and in an earlier test by 38 in VN."}, "notes": ["The spectrum is that of independent particles, without local fields or spin–orbit coupling. The free electrons' damping isn't calculated, but taken as 0.1 eV. The transitions between bands are smeared by 0.1 eV, and their lifetimes, which would smooth peaks and dips, are left out.", "A reflectance is a flat surface's at normal incidence, and the colour is that of its mirror reflection in daylight. They and ε are means over polarisations. The film is free-standing and has that mean ε, and the sunlight is AM1.5G. The sphere is far smaller than the wavelength, and a value for a range is a mean over photon energy.", "The lowest plasmon is taken as the first energy at which ε₁ rises through zero with an ε₂ under 2, or under 5 if that zero is sharp. The strongest peak of energy loss can lie far higher. Over 8 eV ε₁ often grazes zero, so the plasmon can be many eV wide, and another zero could have counted. Its energy hasn't been tested against measurement."], "structure": {"cell": {"a": 9.744, "b": 4.207, "c": 6.616, "beta": 90.29}, "sites": [["Sc", "2a", 0, 0, 0], ["Sc", "2a", 0.1616, 0, 0.5055], ["Pt", "2a", 0.2836, 0, 0.0022], ["Pt", "2a", 0.8735, 0, 0.5034], ["Ga", "2a", 0.4504, 0, 0.7022], ["Ga", "2a", 0.4527, 0, 0.2996], ["Ga", "2a", 0.7082, 0, 0.7997], ["Al", "2a", 0.7194, 0, 0.1991]], "relaxed_in": "r²SCAN", "starting_structure": "a calculated one from the Open Quantum Materials Database"}, "values": {"unscreened_plasma_energy_of_free_electrons_eV": 4.12, "least_unscreened_plasma_energy_over_polarisations_eV": 3.35, "polarisation_of_plasmon_and_onset": "in the direction in which the crystal conducts best", "lowest_plasmon_eV": 15.86, "interband_onset_eV": null, "reflectance_percent": {"450 nm": 49, "550 nm": 52, "633 nm": 56, "650 nm": 56}, "permittivity_at_633_nm": {"ε1": -0.84, "ε2": 22}, "interband_ε2": {"0.5 eV": 43, "0.75 eV": 27, "1 eV": 24, "1.25 eV": 23, "1.5 eV": 27, "2 eV": 21, "3 eV": 13, "5 eV": 8.8}, "plasmonic_quality_−ε1/ε2_at_633_nm": 0.04, "colour_CIELAB": {"L*": 77, "a*": 2, "b*": 3, "C*": 4}, "sunlight_absorbed_by_an_opaque_piece_percent": 44, "daylight_through_a_10_nm_film_percent": 24, "width_of_hyperbolic_range_eV": 0.0, "absorption_of_a_small_sphere_in_water_um2_per_um3": {"400 to 700 nm": 16, "700 to 1350 nm": 5.3}, "mean_interband_ε2_from_800_to_2500_nm": 27}, "ground_state": {"method": "r²SCAN", "program": "dft", "energy_above_hull_meV_per_atom": 17, "magnetic_order": "none"}, "notes_on_the_results": {"notes": ["The free electrons' plasma energy is 4.12 eV (5.0 along b, 3.9 at 6° from a and 3.3 nearly perpendicular to the ab plane). The plasmon is given for light polarised in the direction in which the crystal conducts best. That polarisation's ε₁ first rises through zero at 1.58 eV, but with an ε₂ of 15 that is too damped to count as a plasmon. The lowest zero that is sharp, or has little loss, is the plasmon at 15.86 eV.", "For light polarised in the direction in which the crystal conducts best, the ε₂ of the transitions between bands is already over 1 at 0.3 eV, the lowest energy that is looked at, so no onset is given. A clear window, in which it stays under 1 just above the plasmon, is looked for only where the plasmon lies under 5 eV.", "At 633 nm, by axis, ε is −1.7 + 23i nearly perpendicular to the ab plane, −1.1 + 18i along b and 0.23 + 25i at 9° from a. Depending on the polarisation, the reflectance runs from 53 to 57%, a contrast of 5 points by the unrounded values.", "The absorption of a small sphere of it in water has no strong, clear peak between 0.5 and 5 eV, but rises to 54 μm² per μm³ by 5 eV. The sphere's plasmon needs ε₁ near −3.5 and a small ε₂.", "From 2.10 eV to 5.83 eV, ε₁ is negative for one polarisation and positive for another, and that is the widest of several such stretches. But to count as hyperbolic it has to be larger in size than ε₂ in both, and no such range is 0.05 eV wide. Within that stretch it comes nearest at 3.44 eV, where ε is −4.2 + 13i at 4° from c and 5.1 + 13i along b."]}, "run_times": {"this_property": ["r²SCAN single point with independent-particle optics (8 atoms, 480 k-points, 240-point k-mesh for the optics, 112 bands, k·p interpolation between the k-points): 2.7 min on 4 vCPUs (AMD EPYC)."]}}